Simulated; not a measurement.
{"formula": "Sr2NiPtIn4", "space_group": "Amm2", "property": "Bader charges", "method": {"name": "r²SCAN, with Bader's analysis of the density", "program": "our DFT code", "known_error": "In our tests on over 100 crystals, our DFT code's and VASP's mean charges of an element differed by 0.01 e in the median, and by about 0.3 e at most, in perchlorates, where our DFT code's match a calculation with all the electrons."}, "notes": ["Sites are numbered by element in the order of the structure's list, and are given only where an element's atoms differ by 0.05 e or more.", "A Bader charge is not an oxidation state: in a salt it's usually smaller, and in an alloy it also counts how the atoms share the space.", "Our own script averages the atoms' charges, and gives any maximum of the density on a bond between two like atoms of a non-metal or metalloid to those atoms.", "Electrons between the atoms, as in an electride, count as an atom's unless the density has a maximum there.", "The values leave out spin–orbit coupling."], "structure": {"cell": {"a": 7.843, "b": 4.43, "c": 11.09}, "sites": [["Sr", "2a", 0, 0, 0], ["Sr", "2b", 0.5, 0, 0.1117], ["Ni", "2a", 0, 0, 0.2754], ["Pt", "2b", 0.5, 0, 0.8327], ["In", "4c", 0.1879, 0, 0.7116], ["In", "4c", 0.2961, 0, 0.3944]], "relaxed_in": "r²SCAN", "starting_structure": "a calculated one from the Open Quantum Materials Database"}, "values": {"mean_charges_e": {"Sr": 1.35, "Ni": -0.76, "Pt": -1.48, "In": -0.12}, "charges_of_unlike_sites_e": {"In1": -0.18, "In2": -0.05}, "mean_basin_volumes_Å3": {"Sr": 19.8, "Ni": 19.3, "Pt": 27.8, "In": 26.5}}, "ground_state": {"method": "r²SCAN", "program": "our DFT code", "energy_above_hull_meV_per_atom": 30, "magnetic_order": "none"}, "run_times": {"this_property": ["Our DFT code, r²SCAN single point with Bader charges (8 atoms, 540 k-points): 61 s on 4 vCPUs (AMD EPYC)."]}}